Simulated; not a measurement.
{"material": "amorphous La₆₀Zr₄₀ oxide", "nominal_atomic_percent": {"La": 22.22, "O": 62.96, "Zr": 14.81}, "how_its_cells_were_made": "The learned potential PET-MAD-S 1.6 cooled 6 melts of about 99 atoms (starting temperature 3900 to 4500 K) at 95 to 300 K/ps, with its pressure corrected to DFT's, to 45% of their starting temperature, and then to 300 K in a few ps. VASP, in r²SCAN+rVV10 without spin, then relaxed each glass's atoms and volume at 0 K. Springs kept the hot anions from pairing. So fast a quench leaves more disorder than a real glass has, and the composition may really crystallise or unmix.", "cell": "Number 4 of 6. One cell's values scatter about the glass's.", "atoms_in_the_cell": {"La": 22, "O": 63, "Zr": 15}, "structure": {"method": "A learned potential's quench, last relaxed in r²SCAN+rVV10 by our DFT code.", "cubic_cell_side_angstrom": 11.459, "positions_angstrom": {"La": [[1.64, 6.08, 3.25], [8.32, 0.5, 6.38], [2.38, 2.77, 2.2], [3.92, 8.02, 0.67], [5.48, 5.82, 3.29], [2.05, 8.52, 8.92], [8.52, 0.53, 10.65], [4.29, 3.18, 5.61], [10.47, 8.92, 0.75], [5.05, 0.97, 0.01], [4.8, 11.22, 7.71], [10.01, 3.44, 8.57], [7.58, 8.26, 5.54], [5.83, 11.0, 3.68], [1.17, 0.3, 11.08], [0.18, 0.07, 7.56], [3.41, 8.21, 5.3], [9.46, 5.7, 2.87], [9.61, 8.85, 8.72], [7.3, 5.44, 11.3], [11.3, 3.02, 4.87], [5.43, 6.66, 7.99]], "O": [[2.47, 4.23, 9.39], [0.08, 6.95, 1.59], [3.69, 7.35, 2.89], [9.76, 4.57, 6.3], [5.63, 10.01, 0.74], [10.42, 1.76, 6.6], [3.28, 0.65, 9.89], [2.48, 6.76, 10.57], [2.52, 0.84, 7.19], [3.55, 4.57, 3.8], [6.27, 11.25, 9.62], [8.76, 1.8, 1.49], [0.88, 2.49, 0.45], [7.46, 4.45, 1.96], [1.74, 9.34, 0.9], [10.31, 4.82, 0.27], [8.04, 4.63, 9.26], [5.8, 1.46, 2.3], [11.11, 7.58, 10.36], [0.87, 10.87, 5.23], [6.31, 7.63, 11.28], [8.1, 0.78, 3.91], [1.41, 8.41, 3.98], [2.35, 0.4, 1.81], [7.8, 2.66, 7.33], [6.05, 4.64, 6.93], [3.44, 10.3, 3.89], [5.31, 4.93, 9.72], [6.45, 8.47, 3.23], [3.09, 6.79, 7.46], [1.0, 5.55, 5.69], [6.93, 8.54, 8.26], [8.59, 7.25, 1.34], [8.98, 7.2, 7.21], [7.7, 5.96, 4.61], [2.31, 3.44, 6.93], [11.08, 1.67, 2.87], [0.01, 5.51, 8.3], [10.27, 7.28, 4.61], [8.36, 9.42, 10.74], [4.69, 0.85, 5.39], [2.06, 5.06, 1.01], [0.45, 10.13, 9.44], [4.92, 5.74, 0.91], [5.42, 7.24, 5.73], [4.35, 8.88, 9.58], [0.17, 8.32, 6.89], [2.22, 2.02, 4.49], [8.91, 3.43, 4.12], [4.76, 2.28, 8.06], [11.07, 10.07, 2.98], [11.44, 4.29, 2.85], [9.9, 2.34, 10.57], [9.5, 9.98, 5.74], [6.3, 3.5, 4.42], [3.19, 9.79, 6.9], [0.76, 1.76, 9.05], [6.73, 2.35, 10.46], [6.53, 10.41, 5.88], [8.43, 10.2, 1.97], [3.8, 2.95, 0.26], [10.48, 11.35, 0.63], [9.29, 11.21, 8.48]], "Zr": [[7.77, 4.28, 5.7], [10.64, 6.39, 6.49], [1.71, 10.15, 2.68], [7.22, 8.75, 1.43], [7.4, 2.6, 2.87], [6.43, 3.38, 8.74], [1.86, 5.21, 7.61], [6.32, 9.28, 10.0], [11.16, 9.13, 4.98], [3.63, 4.81, 11.08], [9.71, 0.24, 2.62], [2.68, 2.26, 8.71], [0.49, 6.02, 11.37], [2.7, 0.28, 5.27], [10.54, 2.91, 0.98]]}}, "density": {"method": "The volume that VASP's r²SCAN+rVV10 gave after the learned potential's quench.", "known_error": "It was 4% from the measured density (root mean square) in 45 oxide glasses and dense films.", "g_per_cm3": 6.0}, "thermal_conductivity": {"method": "Calculated by the harmonic theory of Allen and Feldman, in r²SCAN+rVV10 without spin, by our plane-wave PAW DFT code. That relaxed the cell's atoms again at its volume, to 0.003 eV/Å, and found its force constants by perturbation theory, at 500 eV and Γ. They were interpolated to 4×4×4 wavevectors, with the long-ranged forces of the Born charges. A mode's diffusivity sums its couplings to the others by the heat flux, and we gave that sum's delta function a Gaussian's standard deviation of 0.91 meV, which is four spacings of the lower half of the modes. The modes have Bose–Einstein statistics, and the structure is frozen at every temperature. Anharmonicity, the long free paths of sound waves, any electrons' heat and a film's interfaces are left out.", "known_error": "It usually reads low, and it failed its check on films. For about 55 bulk oxide glasses at room temperature, it gave a median 0.8 of the measured value, and 0.65 to 1.1 for eight in ten. About a quarter of those were measured as diffusivities, which we multiplied by our own heat capacities. For 19 oxide and nitride films the median was 0.8 too, but that range was 0.5 to 1.6, and it predicted the changes between one laboratory's films no better than assuming none. In–Zn and In–Ga–Zn oxides read 0.45 to 0.75, and no oxide of Hf or Zr could be checked. Other temperatures are nearly unchecked, and the cold values can be much lower still, as Si₃N₄'s was at 100 K.", "at_300_k_w_per_m_k": 0.819, "along_x_y_and_z_at_300_k_w_per_m_k": [0.787, 0.878, 0.793], "by_temperature_w_per_m_k": {"100 K": 0.446, "150 K": 0.599, "200 K": 0.703, "250 K": 0.772, "300 K": 0.819, "400 K": 0.875, "500 K": 0.904, "600 K": 0.921}}, "dielectric_response": {"method": "Perturbation theory in r²SCAN+rVV10 by our DFT code, on a shifted 2×2×2 mesh, with the ions' part from the harmonic modes at Γ. One soft mode can dominate that part in a cell.", "known_error": "These weren't themselves checked against measurements. In 356 oxide cells both constants were a median 2% above those of a method in VASP, whose static constant erred by about 25% against measured oxides. That one was 1.6 to 1.8 times too high for five of nine films with much La or Zr, and only 0.4 to 0.6 of the four highest measured constants, those of Nb₂O₅, SrTa₂O₆, LaLuO₃ and a bismuth borate.", "electronic_dielectric_constant": 4.41, "static_dielectric_constant": 28.1, "mean_born_charges_e": {"La": 4.2, "O": -2.64, "Zr": 4.93}}, "notes_on_the_results": {"remarks": ["3 of the 6 melts showed Bragg peaks at first, and ended amorphous only when cooled again, faster."]}, "run_times": ["r²SCAN+rVV10 relaxation, perturbation theory with a field and Allen–Feldman sums in our DFT code (100 atoms): 639 s on 16 vCPUs (AMD EPYC)."]}